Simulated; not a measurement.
{"series": "Capture at the levels of Au_Si–Mn_i in silicon", "what_changes": "the charge", "about": "These values are gathered from the members' own records, and the series may have further members that aren't given here. A pair of members is compared in the methods that have both. The methods disagree on it if two put it in opposite orders, each by more than any stated margin, and it's otherwise too close to tell if one is within that margin. Signs are counted likewise. A percentage is null where the mean size is within the margin. Agreement between methods doesn't show that they're right.", "quantities": [{"quantity": "the level above the valence band, in eV", "methods_and_checks": ["DFT, in supercells of 120 to 224 sites, with the screened hybrid HSE06, r²SCAN with 1/ε∞ of exact exchange (DD-r²SCAN), the middle-range hybrid HISS and plain r²SCAN. Each has its own band edges and its own curves, along the line between the two charges' minima. A small v is a vacancy. HSE06's levels passed their lab check, missing 55 measured ones, mostly in Si, Ge and GaN, by 0.13 eV on average (10% of the gap), while HISS's and r²SCAN's failed it. HSE06's differences within a host missed by 0.14 eV, nearly their own mean size, its only three in oxides were about 0.4 eV too shallow, and no gate oxide or silicon nitride was checked."], "members": [{"member": "(+1/0)", "note": "Its own record has further notes.", "HSE06": 0.46, "DD-r²SCAN": 0.47, "HISS": 0.61, "r²SCAN": 0.31}, {"member": "(0/-1)", "HSE06": 0.82, "DD-r²SCAN": 0.82, "HISS": 0.98, "r²SCAN": 0.65}], "agreement": {"margin": 0.03, "all methods": {"on_each_member's_sign": {"agree": 2, "disagree": 0}, "on_each_pair's_order": {"disagree": 0}}, "DD-r²SCAN against HSE06": {"on_each_member's_sign": {"agree": 2, "disagree": 0}, "on_each_pair's_order": {"disagree": 0}, "mean_difference": 0.005, "mean_absolute_difference_as_percent_of_the_mean_size": 0.8, "mean_absolute_difference_in_changes_between_members_as_percent_of_their_mean_size": 2.8}, "HISS against HSE06": {"on_each_member's_sign": {"agree": 2, "disagree": 0}, "on_each_pair's_order": {"disagree": 0}, "mean_difference": 0.155, "mean_absolute_difference_as_percent_of_the_mean_size": 24.2, "mean_absolute_difference_in_changes_between_members_as_percent_of_their_mean_size": 2.8}, "r²SCAN against HSE06": {"on_each_member's_sign": {"agree": 2, "disagree": 0}, "on_each_pair's_order": {"disagree": 0}, "mean_difference": -0.16, "mean_absolute_difference_as_percent_of_the_mean_size": 25.0, "mean_absolute_difference_in_changes_between_members_as_percent_of_their_mean_size": 5.6}}}, {"quantity": "the mean of the two charges' relaxation energies, in eV", "methods_and_checks": ["DFT, in supercells of 120 to 224 sites, with the screened hybrid HSE06, r²SCAN with 1/ε∞ of exact exchange (DD-r²SCAN), the middle-range hybrid HISS and plain r²SCAN. Each has its own band edges and its own curves, along the line between the two charges' minima. A small v is a vacancy. These missed their lab check: 20 in HSE06, mostly in GaN, were too large by 0.17 eV on average (53% of their mean), as an offset and not a factor, though changes within a host were good to 28%."], "members": [{"member": "(+1/0)", "note": "Its own record has further notes.", "HSE06": 0.1, "DD-r²SCAN": 0.09, "HISS": 0.11, "r²SCAN": 0.07}, {"member": "(0/-1)", "HSE06": 0.09, "DD-r²SCAN": 0.09, "HISS": 0.1, "r²SCAN": 0.06}], "agreement": {"margin": 0.03, "all methods": {"on_each_member's_sign": {"agree": 2, "disagree": 0}, "on_each_pair's_order": {"agree": 0, "disagree": 0}}, "DD-r²SCAN against HSE06": {"on_each_member's_sign": {"agree": 2, "disagree": 0}, "on_each_pair's_order": {"agree": 0, "disagree": 0}, "mean_difference": -0.005, "mean_absolute_difference_as_percent_of_the_mean_size": 5.3, "mean_absolute_difference_in_changes_between_members_as_percent_of_their_mean_size": null}, "HISS against HSE06": {"on_each_member's_sign": {"agree": 2, "disagree": 0}, "on_each_pair's_order": {"agree": 0, "disagree": 0}, "mean_difference": 0.01, "mean_absolute_difference_as_percent_of_the_mean_size": 10.5, "mean_absolute_difference_in_changes_between_members_as_percent_of_their_mean_size": null}, "r²SCAN against HSE06": {"on_each_member's_sign": {"agree": 2, "disagree": 0}, "on_each_pair's_order": {"agree": 0, "disagree": 0}, "mean_difference": -0.03, "mean_absolute_difference_as_percent_of_the_mean_size": 31.6, "mean_absolute_difference_in_changes_between_members_as_percent_of_their_mean_size": null}}}, {"quantity": "the classical barrier to capturing an electron, in eV, where the level is in the gap and the curves give one under 2.5", "methods_and_checks": ["DFT, in supercells of 120 to 224 sites, with the screened hybrid HSE06, r²SCAN with 1/ε∞ of exact exchange (DD-r²SCAN), the middle-range hybrid HISS and plain r²SCAN. Each has its own band edges and its own curves, along the line between the two charges' minima. A small v is a vacancy. These missed their lab check: half of 16 in HSE06 were 0.12 to 2.3 eV where the measured activation energy is under 0.09, so a high one doesn't show that the real capture is slow."], "members": [{"member": "(+1/0)", "note": "Its own record has further notes. HSE06's, DD-r²SCAN's and HISS's rest on an extended curve."}, {"member": "(0/-1)", "r²SCAN": 0.01}]}, {"quantity": "the classical barrier to capturing a hole, in eV, where the level is in the gap and the curves give one under 2.5", "methods_and_checks": ["DFT, in supercells of 120 to 224 sites, with the screened hybrid HSE06, r²SCAN with 1/ε∞ of exact exchange (DD-r²SCAN), the middle-range hybrid HISS and plain r²SCAN. Each has its own band edges and its own curves, along the line between the two charges' minima. A small v is a vacancy. These missed their lab check: half of 16 in HSE06 were 0.12 to 2.3 eV where the measured activation energy is under 0.09, so a high one doesn't show that the real capture is slow."], "members": [{"member": "(+1/0)", "note": "Its own record has further notes. HSE06's, DD-r²SCAN's and HISS's rest on an extended curve."}, {"member": "(0/-1)", "note": "HSE06's, DD-r²SCAN's, HISS's and r²SCAN's rest on an extended curve."}]}]}